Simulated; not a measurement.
{"formula": "NiSc6Se5", "space_group": "C2/m", "property": "relaxed structure and formation energy", "method": {"name": "r²SCAN", "program": "dft", "known_error": "On compounds other than oxides and halides in our tests, it missed measured formation enthalpies by 0.06 eV per atom and volumes by 1.6% on average. Its competing phases and elements may have used any of our builds. Put on one zero, their energies agreed within 0.13 meV per atom in nine of ten, but about one magnetic run in fifty ended in another state."}, "notes": ["A learned potential took the relaxation's first steps, and DFT finished it. No distortion of lower symmetry was looked for, except any that an order of spins or orbitals brings, so the crystal may be unstable against one.", "The hull is built from a list of measured and predicted phases of these elements, in the same method. Most of those were relaxed by a learned potential and then loosely by DFT, which in a few left the potential's cell as it was.", "In our tests the cohesive energies of 22 transition metals missed by 0.4 eV per atom on average, and a compound carries its elements' errors in proportion.", "The states at the Fermi level are averaged over about 0.1 eV.", "A label such as Sc1 counts that element's sites, in the structure's order.", "Our list of phases has no other structure of this formula, so none was compared."], "values": {"formation_energy_eV_per_atom": -1.623, "energy_above_hull_meV_per_atom": 0, "cohesive_energy_eV_per_atom": 5.08, "band_gap_eV": 0.0, "states_at_fermi_level_per_eV_per_atom": 0.23, "unenhanced_sommerfeld_coefficient_mJ_per_K2_per_mol_of_atoms": 0.55, "density_g_per_cm3": 4.9, "volume_Å3_per_atom": 20.41, "magnetic_order": "none", "dimensions_of_bonding": 3, "is_polar": false, "nearest_neighbours_Å": {"Ni–Sc": 2.48, "Sc–Se": 2.74}, "neighbours": {"Ni": "6 Sc (4 at 2.48 and 2 at 2.49 Å) [octahedron]", "Sc1": "1 Ni at 2.49 Å, 5 Se (2 at 2.75, 2 at 2.79 and 1 at 2.98 Å) and 4 Sc (2 at 3.50 and 2 at 3.54 Å)", "Sc2": "1 Ni at 2.48 Å, 5 Se (2 at 2.74, 2 at 2.76 and 1 at 2.91 Å) and 4 Sc (2 at 3.50, 1 at 3.52 and 1 at 3.54 Å)", "Se1": "6 Sc (4 at 2.74 and 2 at 2.98 Å)", "Se2": "6 Sc (2 at 2.75 and 4 at 2.76 Å)", "Se3": "6 Sc (2 at 2.74, 2 at 2.79 and 2 at 2.91 Å)"}, "lowest_mixture_of_other_formulas": [{"formula": "ScSe", "space_group": "P6_3/mmc", "share_of_atoms": 0.833, "formation_energy_eV_per_atom": -1.836, "structure_is_by_analogy": true}, {"formula": "ScNi", "space_group": "Pm-3m", "share_of_atoms": 0.167, "formation_energy_eV_per_atom": -0.466, "structure_is_from": "the Materials Project"}], "energy_above_that_mixture_meV_per_atom": -16}, "structure": {"cell": {"a": 6.702, "b": 11.586, "c": 6.692, "beta": 109.55}, "sites": [["Ni", "2a", 0, 0, 0], ["Sc", "4i", 0.2244, 0, 0.7684], ["Sc", "8j", 0.2264, 0.1509, 0.229], ["Se", "2d", 0, 0.5, 0.5], ["Se", "4g", 0, 0.3342, 0], ["Se", "4h", 0, 0.1752, 0.5]], "relaxed_in": "r²SCAN", "before_relaxation": {"source": "a guess, made by putting other elements into another crystal's structure, and relaxing or resizing it with learned potentials", "space_group": "C2/m", "cell": {"a": 6.718, "b": 11.625, "c": 6.701, "beta": 109.63}, "sites": [["Ni", "2a", 0, 0, 0], ["Sc", "4i", 0.2244, 0, 0.7665], ["Sc", "8j", 0.2273, 0.1516, 0.2294], ["Se", "2d", 0, 0.5, 0.5], ["Se", "4g", 0, 0.3348, 0], ["Se", "4h", 0, 0.1747, 0.5]]}}, "notes_on_the_results": {"notes": ["Through its 5 Se, each Sc shares edges with 8 Sc, and corners with 9 Sc (Sc–Se–Sc 78 to 180°). That count leaves out Ni.", "The formation energy is relative to ferromagnetic fcc Ni, hcp Sc (ferromagnetic in r²SCAN, unlike the real metal; the moments lower that metal by about 40 meV per Sc atom) and trigonal Se.", "The ScSe in the mixture lies 33 meV per atom below a measured form, which is in space group Fm-3m (COD 1537916).", "The relaxed crystal is itself among the listed phases, one built by analogy with a form of Y₆NiSe₅.", "No lower state came from starting with parallel spins.", "It has no gap, as the valence and conduction bands overlap, by at least 0.26 eV."]}, "run_times": {"relaxation_and_ground_state": ["The learned potential PET-OMat, first guess at the structure, which DFT may not use (12 atoms): 11 s on 4 vCPUs (AMD EPYC).", "r²SCAN single point, 2 runs (12 atoms): 17 s (135 k-points, light settings) and 21 s (36 k-points, spin-polarised) on 4 vCPUs (AMD EPYC).", "r²SCAN single point, 3 runs (12 atoms): from 13 s (135 k-points, spin-polarised, light settings) to 18 s (448 k-points) on 16 vCPUs (AMD EPYC), summing to 46 s.", "r²SCAN relaxation (12 atoms, 192 k-points, 6 steps): 22 s on 16 vCPUs (AMD EPYC).", "r²SCAN single point with band energies, 3 runs (12 atoms, 192 k-points): from 9 s (bands at 26 k-points) to 27 s (bands at 285 k-points) on 16 vCPUs (AMD EPYC), summing to 49 s.", "Together these used 34 vCPU-minutes."]}}